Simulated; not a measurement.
{"formula": "Pb4SnTeS4", "space_group": "R3m", "property": "refractive index and optical absorption", "method": {"name": "r²SCAN+rVV10 by independent particles, moved to HSE06's gap, without excitons, local fields, phonons or spin–orbit coupling", "program": "dft", "known_error": "In our test on PbTe, whose gap spin–orbit coupling nearly closes, this method falsely made it a solar cell of 28% efficiency."}, "notes": ["If p, d or f levels of Pb and Te form a band edge, spin–orbit coupling mixes them, which can brighten a weak or forbidden transition, though not one that parity forbids.", "The onsets share the error of HSE06's gap. In our tests on 56 compounds of Tl, Pb or Bi, HSE06 without spin–orbit coupling missed the measured gap by 0.5 eV on average, and was usually too wide.", "Coordinates of k are in the reciprocal axes of the conventional cell.", "The remaining notes are on the crystal's structure and ground state.", "Without spin–orbit coupling, the gap in r²SCAN+rVV10 of a compound of Pb, Bi or Po can be far wider than the real one, as it is in PbTe and Bi₂Te₃.", "With spin–orbit coupling a gap in r²SCAN+rVV10 is usually too narrow, so it needn't be nearer the real one than the gap without."], "caution": "Some of these results are doubtful; see the notes after them.", "values": {"refractive_index_at_long_wavelengths": 4.21, "electronic_permittivity": 17.7, "refractive_index_at_589_nm": 5.22, "refractive_index_at_589_nm_by_polarisation": {"across c": 5.27, "along c": 5.11}, "birefringence_at_long_wavelengths": 0.034, "birefringence_at_589_nm": 0.153, "abbe_number": null, "onset_of_direct_absorption_at_1_per_μm_eV": 0.79, "onset_above_band_gap_eV": 0.16, "onset_of_direct_absorption_at_10_per_μm_eV": 1.6, "direct_absorption_at_589_nm_per_μm": 31, "efficiency_of_an_ideal_solar_cell_0.5_μm_thick_by_direct_absorption_percent": 18.6}, "structure": {"cell": {"a": 4.259, "c": 52.004}, "sites": [["Pb", "3a", 0, 0, 0], ["Pb", "3a", 0, 0, 0.1942], ["Pb", "3a", 0, 0, 0.398], ["Pb", "3a", 0, 0, 0.7962], ["Sn", "3a", 0, 0, 0.5901], ["Te", "3a", 0, 0, 0.2938], ["S", "3a", 0, 0, 0.097], ["S", "3a", 0, 0, 0.4953], ["S", "3a", 0, 0, 0.6988], ["S", "3a", 0, 0, 0.8936]], "relaxed_in": "r²SCAN+rVV10", "starting_structure": "a calculated one from the Materials Project"}, "ground_state": {"method": "r²SCAN+rVV10", "program": "dft", "energy_above_hull_meV_per_atom": 28, "magnetic_order": "none"}, "notes_on_the_results": {"notes": ["Spin–orbit coupling takes much of HSE06's gap, so this spectrum, which lacks it, may be far from the real one.", "Every transition is moved up by 0.20 eV, which makes the least direct gap 0.65 eV, as in HSE06. That is also its band gap, to within 0.02 eV.", "The transition across r²SCAN+rVV10's least direct gap, at the zone-boundary point k = (0.5, 0, 0.5), is weak: its Kane energy 2|p|²/m is 0.93 eV, as a mean over polarisations (1.1 across c and 0.54 along c). The first transition at that point whose mean Kane energy is 1 eV or more lies 1.29 eV higher.", "The polarisations' onsets lie close together: their spread, from where one reaches 1 per μm to where all do, is 0.07 eV.", "Up to 8 eV, the mean ε₂, smoothed by 0.1 eV, has peaks of 32 at 2.8 eV and 3.8 at 7.6 eV.", "Light of 589 nm lies above the direct gap, so the index there is the real part of a complex one, which we haven't tested and which can change fast with the wavelength. The mean index rises by 0.0533 from 656 to 486 nm, for an Abbe number of 78.9, which doesn't count, since the crystal absorbs at or near those wavelengths.", "Sunlight (AM1.5G) offers 61.2 mA/cm² above the band gap of 0.63 eV, of which a film 500 nm thick on a mirror, with no reflection at its front, absorbs 55.9. With only the radiative loss of a perfect absorber with that gap, a film's efficiency would be 18.6%.", "Spin–orbit coupling, which is left out, narrows the least direct gap by 0.43 eV, and may move the onsets by as much. A solar cell's efficiency could be far from this one.", "Spin–orbit coupling may invert these bands, which would make this spectrum's edge false."]}, "run_times": {"this_property": ["HSE06 single point with band energies (10 atoms, 64 k-points, bands at 5 k-points): 37 s on 16 vCPUs (AMD EPYC).", "r²SCAN+rVV10 single point with independent-particle optics (10 atoms, 128 k-points, 105 bands, k·p interpolation between the k-points): 62 s on 4 vCPUs (Intel Xeon).", "r²SCAN+rVV10 single point with independent-particle optics (10 atoms, 128 k-points, 1 k-point for the optics, 14 empty bands): 58 s on 4 vCPUs (Intel Xeon).", "Together these used 18 vCPU-minutes."]}}